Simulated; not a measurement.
{"formula": "ScAgGe", "space_group": "P-62m", "property": "optical response and colour of a metal", "method": {"name": "r²SCAN", "program": "dft", "known_error": "In our tests on 21 metals, its reflectance near 633 nm missed the measured one by 4 percentage points in the median, but by 19 to 28 in copper, TiN and AuAl₂, and in an earlier test by 38 in VN."}, "notes": ["The spectrum is that of independent particles, without local fields or spin–orbit coupling. The free electrons' damping isn't calculated, but taken as 0.1 eV. The transitions between bands are smeared by 0.1 eV, and their lifetimes, which would smooth peaks and dips, are left out.", "A reflectance is a flat surface's at normal incidence, and the colour is that of its mirror reflection in daylight. They and ε are means over polarisations. The film is free-standing and has that mean ε, and the sunlight is AM1.5G. The sphere is far smaller than the wavelength, and a value for a range is a mean over photon energy.", "r²SCAN puts the filled d bands of Ag too high, so any transitions from them begin too low, in a true metal by some tenths of an eV."], "caution": "Some of these results are doubtful; see the notes after them.", "values": {"unscreened_plasma_energy_of_free_electrons_eV": null, "polarisation_of_plasmon_and_onset": "none, as they are those of the mean ε", "lowest_plasmon_eV": null, "interband_onset_eV": null, "reflectance_percent": {"450 nm": 50, "550 nm": 51, "633 nm": 49, "650 nm": 49}, "permittivity_at_633_nm": {"ε1": 9.4, "ε2": 20}, "interband_ε2": {"0.5 eV": 13, "0.75 eV": 19, "1 eV": 28, "1.25 eV": 28, "1.5 eV": 23, "2 eV": 20, "3 eV": 16, "5 eV": 8.3}, "colour_CIELAB": {"L*": 76, "a*": -1, "b*": 0, "C*": 1}, "sunlight_absorbed_by_an_opaque_piece_percent": 49, "daylight_through_a_10_nm_film_percent": 21, "width_of_hyperbolic_range_eV": 0.0, "absorption_of_a_small_sphere_in_water_um2_per_um3": {"400 to 700 nm": 12, "700 to 1350 nm": 4.1}, "mean_interband_ε2_from_800_to_2500_nm": 23}, "structure": {"cell": {"a": 6.886, "c": 4.027}, "sites": [["Sc", "3f", 0.4162, 0, 0], ["Ag", "3g", 0.746, 0, 0.5], ["Ge", "1a", 0, 0, 0], ["Ge", "2d", "1/3", "2/3", 0.5]], "relaxed_in": "r²SCAN", "starting_structure": "a calculated one from the Materials Project"}, "ground_state": {"method": "r²SCAN", "program": "dft", "energy_above_hull_meV_per_atom": 0, "magnetic_order": "none"}, "notes_on_the_results": {"notes": ["In this method it is a semimetal, whose few free carriers depend on how the Fermi level is smeared. Their plasma energy comes out about 1.4 eV (1.0 across c and 1.9 along c), which is too rough to count as a value, and the plasmon gets none either.", "Up to 8 eV, the mean ε₂ of the transitions between bands has a local peak of 29 at 1.1 eV. It is already over 1 at 0.3 eV, the lowest energy that is looked at, so no onset is given.", "At 633 nm, depending on the polarisation, it reflects 50% across c and 46% along c, a contrast of 5 points by the unrounded values.", "The absorption of a small sphere of it in water has no strong, clear peak between 0.5 and 5 eV, but rises to 61 μm² per μm³ by 5 eV. The sphere's plasmon needs ε₁ near −3.5 and a small ε₂.", "From 2.79 eV to 3.59 eV, ε₁ is negative for one polarisation and positive for another, and that is the widest of several such stretches. But to count as hyperbolic it has to be larger in size than ε₂ in both, and no such range is 0.05 eV wide. Within that stretch it comes nearest at 3.11 eV, where ε is −3.2 + 14i across c and 3.2 + 14i along c."]}, "run_times": {"this_property": ["r²SCAN single point with independent-particle optics (9 atoms, 539 k-points, 64 empty bands): 71 min on 4 vCPUs (AMD EPYC)."]}}